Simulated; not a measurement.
{"formula": "TiTa8Nb2", "space_group": "C2/m", "property": "plasma frequency and Fermi velocity", "method": {"name": "r²SCAN", "program": "The DFT code and BoltzTraP2 26.3.1", "known_error": "In our tests on 28 metals, its plasma frequencies missed the measured ones by 13% in the median and were mostly too high, most of all in the magnets Fe and FeSn, at 1.7 and 2.6 times the measured."}, "notes": ["The sums over the Fermi surface are at 300 K, without spin–orbit coupling. The plasma frequency is Drude's, unscreened. All electrons are taken to have one mean free path λ, which isn't calculated. Correlations that make electrons heavier are left out.", "These are the figures of the magnetic order that is given, and can change much with that order."], "caution": "Some of these results are doubtful; see the notes after them.", "structure": {"cell": {"a": 16.817, "b": 3.306, "c": 7.362, "beta": 105.19}, "sites": [["Ti", "2a", 0, 0, 0], ["Ta", "4i", 0.0907, 0, 0.4526], ["Ta", "4i", 0.1817, 0, 0.9052], ["Ta", "4i", 0.3631, 0, 0.8211], ["Ta", "4i", 0.4555, 0, 0.2745], ["Nb", "4i", 0.2729, 0, 0.3658]], "relaxed_in": "r²SCAN", "starting_structure": "a calculated one from the Alexandria database"}, "values": {"plasma_frequency_eV": 5.12, "rms_fermi_velocity_1e5_m_per_s": 3.67, "resistivity_times_mean_free_path_1e-16_ohm_m2": 7.39, "lowest_plasma_frequency_eV": 4.31, "highest_plasma_frequency_eV": 6.31, "resistivity_times_mean_free_path_along_best_axis_1e-16_ohm_m2": 4.87, "resistivity_times_mean_free_path_along_worst_axis_1e-16_ohm_m2": 10.4}, "ground_state": {"method": "r²SCAN", "program": "dft", "energy_above_hull_meV_per_atom": 29, "magnetic_order": "antiferromagnetic"}, "notes_on_the_results": {"notes": ["The plasma frequency is 6.31 eV along b, 4.52 at 25° from the normal to the ab plane and 4.31 at 4° from [10−1], with a root mean square of 5.12. On their own k-mesh, these sums have 1.34 states per eV and atom at the Fermi level.", "The resistivity times λ is 4.87 × 10⁻¹⁶ Ω m² along b, 9.55 at 31° from the normal to the ab plane and 10.4 at 10° from [10−1], with a harmonic mean of 7.39.", "A check of the slopes at some points suggests that the interpolation makes the plasma frequency about 4% too low.", "The remaining notes are on the crystal's structure and ground state.", "Only some starts reach its moments, and DFT often gives such a metal moments that the real one lacks, so this one's may not be real."]}, "run_times": {"this_property": ["r²SCAN single point with band energies, 73 runs (22 atoms, 280 k-points, spin-polarised): from 93 s (bands at 101 k-points) to 7.3 min (bands at 334 k-points) on 16 vCPUs, summing to 3.3 h.", "BoltzTraP2, band interpolation and Boltzmann transport, 4 runs (22 atoms): from 5 s (44 bands, 101 irreducible k-points) to 32 s (50 bands, 2,102 irreducible k-points) on 4 vCPUs, summing to 51 s.", "BoltzTraP2, band interpolation and Boltzmann transport, 2 runs (22 atoms, 50 bands): 98 s (5,951 irreducible k-points) and 8.6 min (12,676 irreducible k-points) on 32 vCPUs (AMD EPYC).", "Together these used 58 vCPU-hours."]}}